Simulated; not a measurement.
{"formula": "HfNiAu", "space_group": "Cmcm", "property": "Mössbauer parameters", "of": {"nucleus": "197Au"}, "method": {"name": "r²SCAN", "program": "dft", "known_error": "Those of linear gold(I) were 11 to 38% too small, and those of square-planar gold(III) up to 1.9 mm/s off, most of all where the measured one is near zero."}, "notes": ["Spin–orbit coupling is left out, which can move the gradients at and beside Hf and Au. In our tests it moved some heavy elements' by next to nothing, and Bi's in Bi₂Se₃ by over half.", "The line was fitted to shifts from −1.47 to +2.45 mm/s, so one outside that range may be further off."], "values": {"sites": {"Au": {"isomer_shift_mm_per_s": null, "quadrupole_splitting_mm_per_s": -1.89, "Vzz_1e21_V_per_m2": -17.7, "asymmetry": 0.23, "Vzz_axis": "along b (along its bonds to Hf and Ni)"}}}, "structure": {"cell": {"a": 4.83, "b": 8.378, "c": 4.827}, "sites": [["Hf", "4c", 0, 0.2411, 0.25], ["Ni", "4c", 0, 0.9111, 0.25], ["Au", "4c", 0, 0.5829, 0.25]], "relaxed_in": "r²SCAN", "starting_structure": "a calculated one from the Alexandria database"}, "ground_state": {"method": "r²SCAN", "program": "dft", "energy_above_hull_meV_per_atom": 70, "magnetic_order": "none"}, "notes_on_the_results": {"notes": ["The parameters are for atoms at rest. Velocities are for the γ ray of 77.3 keV. The splitting has the sign of eQVzz, for the ground level's tabulated quadrupole moment Q of +547 mb (Stone, IAEA, INDC(NDS)-0833, 2021).", "At Au the isomer shift comes out as +4.79 mm/s.", "By Löwdin's projections in the DFT code, Au's d orbitals hold 9.50 electrons, and dxy + dx²−y² − (dxz + dyz)/2 − dz² is +0.02, with z along the axis of Vzz. These counts move charge from anions to cations, so they compare only between sites with like neighbours, and to about 0.03 electron. A positive imbalance makes Vzz more positive, but uneven p orbitals, which aren't counted, often outweigh it.", "The isomer shift is against a source in Pt, from the density at the nucleus by a straight line that is fitted to the measured shifts of 12 sites. It misses those by nearly a fifth of their range, so the shift isn't given as a value."]}, "run_times": {"this_property": ["r²SCAN single point with electric field gradients (6 atoms, 4,000 k-points): 72 s on 4 vCPUs (Intel Xeon).", "r²SCAN single point with electric field gradients on a coarser k-mesh as a check (6 atoms, 1,890 k-points): 75 s on 4 vCPUs (Intel Xeon).", "r²SCAN single point (6 atoms, 900 k-points): 62 s on 4 vCPUs (Intel Xeon).", "Together these used 14 vCPU-minutes."]}}